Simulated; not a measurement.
{"formula": "LaAu4Sb", "space_group": "F-43m", "property": "optical response and colour of a metal", "method": {"name": "r²SCAN", "program": "dft", "known_error": "In our tests on 21 metals, its reflectance near 633 nm missed the measured one by 4 percentage points in the median, but by 19 to 28 in copper, TiN and AuAl₂, and in an earlier test by 38 in VN."}, "notes": ["The spectrum is that of independent particles, without local fields or spin–orbit coupling. The free electrons' damping isn't calculated, but taken as 0.1 eV. The transitions between bands are smeared by 0.1 eV, and their lifetimes, which would smooth peaks and dips, are left out.", "A reflectance is a flat surface's at normal incidence, and the colour is that of its mirror reflection in daylight. They and ε are means over polarisations. The film is free-standing and has that mean ε, and the sunlight is AM1.5G. The sphere is far smaller than the wavelength, and a value for a range is a mean over photon energy. The dip is the lowest clear local minimum from 390 to 750 nm, and its place is only rough.", "r²SCAN puts the filled d bands of Au too high, so any transitions from them begin too low, in a true metal by some tenths of an eV. r²SCAN misplaces the f levels of La, so the transitions from or to them are unreliable."], "caution": "Some of these results are doubtful; see the notes after them.", "values": {"unscreened_plasma_energy_of_free_electrons_eV": null, "lowest_plasmon_eV": null, "interband_onset_eV": null, "reflectance_percent": {"450 nm": 60, "550 nm": 58, "633 nm": 56, "650 nm": 57}, "permittivity_at_633_nm": {"ε1": 3.4, "ε2": 26}, "dip_in_reflectance": {"wavelength_nm": 610, "reflectance_percent": 55}, "interband_ε2": {"0.5 eV": 32, "0.75 eV": 35, "1 eV": 49, "1.25 eV": 46, "1.5 eV": 34, "2 eV": 26, "3 eV": 14, "5 eV": 6.9}, "colour_CIELAB": {"L*": 81, "a*": -3, "b*": -2, "C*": 4}, "sunlight_absorbed_by_an_opaque_piece_percent": 40, "daylight_through_a_10_nm_film_percent": 15, "absorption_of_a_small_sphere_in_water_um2_per_um3": {"400 to 700 nm": 12, "700 to 1350 nm": 3.4}, "mean_interband_ε2_from_800_to_2500_nm": 41}, "structure": {"cell": {"a": 8.052}, "sites": [["La", "4a", 0, 0, 0], ["Au", "16e", 0.6249, 0.6249, 0.6249], ["Sb", "4c", 0.25, 0.25, 0.25]], "relaxed_in": "r²SCAN", "starting_structure": "a calculated one from the Alexandria database"}, "ground_state": {"method": "r²SCAN", "program": "dft", "energy_above_hull_meV_per_atom": 107, "magnetic_order": "none"}, "notes_on_the_results": {"notes": ["In this method it is a semimetal, whose few free carriers depend on how the Fermi level is smeared. Their plasma energy comes out about 1.4 eV, which is too rough to count as a value, and the plasmon gets none either.", "Up to 8 eV, the mean ε₂ of the transitions between bands has a local peak of 50 at 1.1 eV. It is already over 1 at 0.3 eV, the lowest energy that is looked at, so no onset is given.", "The absorption of a small sphere of it in water has no strong, clear peak between 0.5 and 5 eV, but rises to 77 μm² per μm³ by 5 eV. The sphere's plasmon needs ε₁ near −3.5 and a small ε₂."]}, "run_times": {"this_property": ["r²SCAN single point with independent-particle optics (6 atoms, 8×8×8 k-mesh, 103 bands, k·p interpolation between the k-points): 36 s on 4 vCPUs (AMD EPYC)."]}}